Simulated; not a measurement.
{"formula": "Hf2V3Fe", "space_group": "P6_3/mmc", "property": "relaxed structure and formation energy", "method": {"name": "r²SCAN", "program": "dft", "known_error": "On magnetic metals in our tests, it missed measured formation enthalpies by 0.08 eV per atom and volumes by 2% on average. Its competing phases and elements may have used any of our builds. Put on one zero, their energies agreed within 0.13 meV per atom in nine of ten, but about one magnetic run in fifty ended in another state."}, "notes": ["A learned potential took the relaxation's first steps, and DFT finished it. No distortion of lower symmetry was looked for, except any that an order of spins or orbitals brings, so the crystal may be unstable against one.", "The values with spin–orbit coupling rest on a further run, with no atom moved and the spins started along c. All the others leave it out.", "The hull is built from a list of measured and predicted phases of these elements, in the same method. Most of those were relaxed by a learned potential and then loosely by DFT, which in a few left the potential's cell as it was.", "In our tests the cohesive energies of 22 transition metals missed by 0.4 eV per atom on average, and a compound carries its elements' errors in proportion.", "The states at the Fermi level are averaged over about 0.1 eV.", "The formation energy is relative to hcp Hf, bcc V and ferromagnetic bcc Fe.", "r²SCAN puts the magnetic metals Cr, Fe and Co too low in energy beside many of their compounds, so one that has been made can seem unstable, most of all where that element is among its competing phases. In our tests, the formation energies of CoSb, Co₂P, Zr₂Co, HfCo₂, FeGe, FeSi and Cr₃Si lay about 0.1 to 0.2 eV per atom above measured ones, but those of Pt's alloys with Cr or Fe (CrPt₃, FePt, FePt₃ and Fe₃Pt) lay about as far below.", "r²SCAN can give a metal moments that are too large, or that the real one lacks, and can choose the wrong order."], "caution": "Some of these results are doubtful; see the notes after them.", "structure": {"cell": {"a": 5.209, "c": 8.038}, "sites": [["Hf", "4f", "1/3", "2/3", 0.0594], ["V", "6h", 0.8322, 0.6644, 0.25], ["Fe", "2a", 0, 0, 0]], "relaxed_in": "r²SCAN", "before_relaxation": {"source": "a guess, made by putting other elements into another crystal's structure, and relaxing or resizing it with learned potentials", "space_group": "P6_3/mmc", "cell": {"a": 5.145, "c": 8.029}, "sites": [["Hf", "4f", "1/3", "2/3", 0.0585], ["V", "6h", 0.8326, 0.6652, 0.25], ["Fe", "2a", 0, 0, 0]]}}, "values": {"formation_energy_eV_per_atom": -0.092, "energy_above_hull_meV_per_atom": 7, "cohesive_energy_eV_per_atom": 5.33, "band_gap_eV": 0.0, "states_at_fermi_level_per_eV_per_atom": 0.78, "unenhanced_sommerfeld_coefficient_mJ_per_K2_per_mol_of_atoms": 1.83, "density_g_per_cm3": 9.94, "volume_Å3_per_atom": 15.74, "magnetic_order": "antiferromagnetic", "kind_of_order_is_decided_in_this_method": false, "net_moment_μB_per_formula_unit": 0.0, "formation_energy_with_spin_orbit_eV_per_atom": -0.096, "band_gap_with_spin_orbit_eV": 0.0, "states_at_fermi_level_with_spin_orbit_per_eV_per_atom": 0.78, "dimensions_of_bonding": 3, "is_polar": false, "nearest_neighbours_Å": {"V–Fe": 2.52, "Hf–V": 2.9}, "neighbours": {"Hf": "9 V (3 at 2.90 and 6 at 3.02 Å), 3 Fe at 3.05 Å and 4 Hf (1 at 3.06 and 3 at 3.16 Å)", "V": "2 Fe at 2.52 Å, 4 V (2 at 2.59 and 2 at 2.62 Å) and 6 Hf (2 at 2.90 and 4 at 3.02 Å) [icosahedron]", "Fe": "6 V at 2.52 Å and 6 Hf at 3.05 Å [icosahedron]"}, "lowest_mixture_of_other_formulas": [{"formula": "Hf3V4Fe2", "space_group": "P-1", "share_of_atoms": 0.75, "formation_energy_eV_per_atom": -0.122, "structure_is_by_analogy": true}, {"formula": "V", "share_of_atoms": 0.167}, {"formula": "Hf", "share_of_atoms": 0.083}], "energy_above_that_mixture_meV_per_atom": 0}, "notes_on_the_results": {"notes": ["The crystal lies 7 meV per atom above another structure of this formula, one built by analogy with a form of Zr₂V₃Fe, in space group R-3m. That structure has a formation energy of −0.099 eV per atom and 15.7 Å³ per atom, and is listed with 6 atoms in its primitive cell. On its own mesh of k-points, that structure's gap is zero in r²SCAN.", "The relaxed crystal is itself among the listed phases, one built by analogy with a form of Hf₂V₃Ru.", "The magnetic order is undecided, since the lowest states are too close to rank with confidence.", "In its magnetic order, a distortion strains the crystal by up to 0.3%, which is averaged out in the structure that is given."]}, "run_times": {"relaxation_and_ground_state": ["The learned potential PET-OMat, first guess at the structure, which DFT may not use (12 atoms): 9 s on 4 vCPUs (AMD EPYC).", "r²SCAN single point, 3 runs (12 atoms, spin-polarised): from 40 s (75 k-points) to 1.8 min (320 k-points, light settings) on 4 vCPUs (Intel Xeon), summing to 3.6 min.", "r²SCAN relaxation, 3 runs: from 7 s (12 atoms, 245 k-points, 6 steps) to 58 s (24 atoms, 108 k-points, spin-polarised, 6 steps) on 16 vCPUs, summing to 96 s.", "r²SCAN single point, 7 runs (12 atoms): from 13 s (320 k-points, light settings) to 51 s (245 k-points, spin-polarised, light settings) on 4 vCPUs (Intel Xeon), summing to 3.4 min.", "r²SCAN single point, 28 runs (spin-polarised): from 16 s to 1.9 min (both of those: 12 atoms, 320 k-points, light settings) on 16 vCPUs, summing to 23 min.", "r²SCAN single point with band energies (24 atoms, 300 k-points, bands at 135 k-points, spin-polarised): 2.5 min on 16 vCPUs (Intel Xeon).", "r²SCAN single point with density of states (24 atoms, 54 k-points, 432-point k-mesh for the density of states, spin-polarised): 46 s on 16 vCPUs (Intel Xeon).", "r²SCAN+SOC single point with density of states (24 atoms, 54 k-points, 432-point k-mesh for the density of states): 3.5 min on 16 vCPUs (Intel Xeon).", "Together these used 8.8 vCPU-hours."]}}